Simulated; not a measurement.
{"material": "amorphous SiO₂/largely crystalline HfO₂ with an oxide layer of 75% Ge and 25% Ta", "family": "dipole layers between amorphous silica and largely crystalline hafnia", "design": {"dopant": "Ta", "codopant": "Ge", "share": 75}, "added_cations_1e14_per_cm2": {"Ge": 5.44, "Ta": 1.81}, "method": "Learned potentials made this structure. NEP89 quenched the two films, and PET-MAD relaxed them, and then, with every mass set to 25 u, melted the middle of the stack at 5000 K, held it at 3200 K for 4.5 ps, cooled it to 1400 K in 9 ps and then to 100 K, and relaxed it. r²SCAN in our DFT code at 500 eV (PAW, Γ point, dipole correction) then relaxed it for up to 12 steps, towards 0.12 eV/Å. Atoms tagged 0 stayed where the potentials put them, and those tagged 2 moved as one body. The undoped stacks' and crystalline oxides' values were calculated beforehand in our DFT code, with the same PAW files. A threshold shift is the vacuum step of a blank, which is the same stack with a layer of HfO₂, less this stack's.", "check_against_measurements": {"summary": "This method missed its check against measured shifts twice. At first, against the stack with no layer, only three of La, Al, Y, Mg and Sc had the right sign, where four were asked. The blank was brought in after that, and Ti, Ta, Sr and three lanthanides were tried, the last with Y standing in for them in the melt. Differences between layers were then 0.32 V off (root mean square), where 0.25 was allowed and predicting no change gives 0.44. Against the blank, ten of the 11 shifts were too negative, and two of the three measured as positive weren't reproduced. The most negative shift was about twice the largest reported for it, and for the four new elements with negative measured shifts, differences were no better than predicting none. So the check supports a large change's direction, and not its size. Most measured doses are unknown, and two values are inferred from abstracts. The other elements, and the gap, thickness and energy, are unchecked.", "properties": {"threshold shift": {"bar": "missed, with differences between layers 0.32 V off, where 0.25 was allowed and predicting no change gives 0.44, and two of three measured positive shifts not reproduced", "least_change_taken_as_resolved": "0.75 V"}}}, "limits": "There is no silicon channel, gate metal or fixed charge, and the layer was put at the interface by hand. The potentials have no explicit long-range electrostatics. PET-MAD's energies favour large dipoles more than r²SCAN's do, so it probably exaggerates differences between layers. The slab's free faces can set its gap. The melt's height is fixed by an assumed volume for each oxide, which the added thickness mostly repeats.", "zero_of_the_shifts": "The blank only adds HfO₂ to HfO₂, which should shift nothing, yet its vacuum step lies 0.26 ± 0.05 V from that of the stack with no layer, for an unknown cause. So the zero of these shifts is unsure by about that much, and those from the blank were mostly more negative than the measured ones. This layer's mean shift is negative from the blank and positive from the stack with no layer, so the calculation doesn't show which way it moves a threshold.", "cells": 126, "threshold_shift_V": {"mean": -0.209, "standard_error": 0.072}, "added_thickness_angstrom": {"mean": 2.916, "standard_error": 0.025}, "slab_gap_r2SCAN_plus_HSE06_opening_eV": {"mean": 4.842, "standard_error": 0.066}, "energy_per_cation_from_crystalline_oxide_eV": {"mean": 0.336, "standard_error": 0.033}, "single_cells_shifts_V": [-0.0, 0.25, -0.37, -3.2, -0.95, 0.31, -0.45, -0.87, -0.33, -1.03, 0.07, 0.37, -0.11, 0.08, 0.68, 0.1, -0.72, -0.71, 0.55, 0.12, 0.71, -0.3, -0.43, -0.15, 0.23, -0.49, -0.87, -0.56, -0.03, -0.39, -0.14, -0.62, -0.53, -0.18, 0.46, -0.47, -0.16, -0.57, 0.84, -0.77, -0.27, -0.14, -0.34, -0.25, 0.69, 0.78, -1.87, 1.36, -0.95, -0.3, 0.66, 0.62, 0.34, 0.09, -1.21, -0.12, -0.54, -0.03, -0.0, -0.9, 0.34, 0.21, -0.17, 0.15, -0.98, 0.14, -1.0, -0.3, -0.07, 0.19, 0.15, 0.75, 2.82, -0.31, -0.27, -0.38, -0.85, -1.38, -0.58, 0.23, -2.31, 0.8, 0.33, -0.31, 0.1, -1.57, 0.21, -0.37, 0.11, 0.41, 0.25, -0.79, -1.41, -0.31, 0.29, -1.22, -2.09, -0.48, -0.37, -0.46, -0.97, 0.12, -0.94, 2.86, -0.08, 0.0, -0.12, 0.28, -0.14, 0.59, -1.73, 0.39, -0.4, -0.98, -0.2, 0.25, 0.08, 0.12, 0.43, -0.09, -0.68, 1.73, -1.22, 0.13, -1.54, -0.76], "report": "Means over 126 cells, each ± its standard error. Learned potentials melted, quenched and relaxed them, and r²SCAN relaxed their middles further.\nLeft out: 1 because the gap was under 0.2 eV; 1 because an atom of the melt reached an outer face.\nThreshold shift from the blank: −0.21 ± 0.07 V. Single cells scatter by 0.81 V, with quartiles of −0.58, −0.16 and +0.21 V.\nThat is a dipole of −0.08 ± 0.03 D for each added cation, counted positive where the hafnia's side is positive.\nFrom the stack with no layer, the shift would be +0.06 ± 0.07 V. The check against measurements didn't settle which zero is better. Of its oxygens, 30% also bind Si and 50% Hf. Its depths have a standard deviation of 2.1 Å.\nTa: effective coordination number 4.9, with Ta–O bonds of 1.93 Å. Of its oxygens, 20% also bind Si and 58% Hf. Its depths have a standard deviation of 1.8 Å.\nAgainst the stack with no layer, Si–O–Si bridges change by −1.3 ± 0.2 a cell, and oxygens on just one Si by +2.6 ± 0.4. Against the blank, whose HfO₂ itself opens about two bridges, they change by +0.8 ± 0.2 and −1.5 ± 0.4.\nCells with an O–O bond: 1.\nThickness added to the stack with no layer: +2.92 ± 0.03 Å. The melt was held 2.71 Å taller, by an assumed 37.3 Å³ for each added cation with its oxygen, so this thickness mostly repeats an input.\nGap of the whole slab: 4.84 ± 0.07 eV, against 5.09 in the blank. It is r²SCAN's mean of 3.72 eV, plus the 1.12 eV that HSE06 adds in 4 of the cells.\nIn r²SCAN the highest filled state lies 95% on O, with 43% in the two unmelted outer layers. In r²SCAN the lowest empty state lies 46% on O, 22% on Ta, 16% on Hf, 14% on Ge, with 12% in the two unmelted outer layers. A state's shares are as our DFT code divides it among the atoms, and another division would give other shares.\nEnergy to take in a cation from GeO₂ (space group 136, relaxed in r²SCAN in VASP) and Ta₂O₅ (space group 15, relaxed in r²SCAN in VASP): +0.34 ± 0.03 eV. It includes what the fast quench leaves in the glass.\nr²SCAN's root mean square force on the melted atoms was 0.17 eV/Å before it relaxed them. The largest force left in a cell has a median of 0.10 eV/Å, and is at most 4.23.", "run_times": ["melt and quench of 2 cells with the learned potential PET-MAD, 64 runs (169 atoms): 2,138 to 6,758 s each on 4 vCPUs (AMD EPYC, Intel Xeon).", "r²SCAN relaxation in our DFT code, 127 runs (169 atoms): 109 to 902 s each on 16 vCPUs (AMD EPYC, Intel Xeon).", "HSE06 single point in our DFT code, 4 runs (169 atoms): 449 to 876 s each on 16 vCPUs (AMD EPYC, Intel Xeon)."]}